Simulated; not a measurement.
{"formula": "C20H16Cd2N10O16", "space_group": "P-1", "property": "Bader charges", "method": {"name": "r²SCAN+rVV10, with Bader's analysis of the density", "program": "our DFT code", "known_error": "In our tests on over 100 crystals, our DFT code's and VASP's mean charges of an element differed by 0.01 e in the median, and by about 0.3 e at most, in perchlorates, where our DFT code's match a calculation with all the electrons."}, "notes": ["Sites are numbered by element in the order of the structure's list, and are given only where an element's atoms differ by 0.05 e or more.", "A Bader charge is not an oxidation state: in a salt it's usually smaller, and in an alloy it also counts how the atoms share the space.", "Our own script averages the atoms' charges, and gives any maximum of the density on a bond between two like atoms of a non-metal or metalloid to those atoms.", "The remaining notes are on the crystal's structure and ground state.", "The gap in r²SCAN+rVV10 is typically 20 to 30% too narrow, by our tests."], "values": {"mean_charges_e": {"Cd": 1.42, "C": 0.58, "O": -0.88, "N": -0.46, "H": 0.27}, "charges_of_unlike_sites_e": {"C1": 1.04, "C2": 0.94, "C3": 0.31, "C4": 0.06, "C5": -0.02, "C6": 0.27, "C7": 0.02, "C8": 1.7, "C9": 1.1, "C10": 0.36, "O1": -1.23, "O2": -0.52, "O3": -1.27, "O4": -0.51, "O5": -0.49, "O6": -1.25, "O7": -1.24, "O8": -0.51, "N1": -0.74, "N2": 0.31, "N3": -1.31, "N4": -0.9, "N5": 0.31, "H1": 0.18, "H2": 0.15, "H3": 0.1, "H4": 0.15, "H5": 0.65, "H6": 0.1, "H7": 0.63, "H8": 0.18}, "mean_basin_volumes_Å3": {"Cd": 14.7, "C": 8.5, "O": 15.4, "N": 10.5, "H": 4.3}}, "structure": {"cell": {"a": 4.744, "b": 10.166, "c": 13.267, "alpha": 101.53, "beta": 95.38, "gamma": 94.33}, "sites": [["Cd", "2i", 0.2123, 0.1434, 0.0784], ["C", "2i", 0.0176, 0.6244, 0.7353], ["C", "2i", 0.0073, 0.7927, 0.1486], ["C", "2i", 0.0431, 0.1703, 0.6353], ["C", "2i", 0.1403, 0.7414, 0.3213], ["C", "2i", 0.1744, 0.1128, 0.7998], ["C", "2i", 0.1542, 0.7178, 0.2159], ["C", "2i", 0.2041, 0.0996, 0.6959], ["C", "2i", 0.3282, 0.0199, 0.8541], ["C", "2i", 0.3342, 0.2805, 0.3165], ["C", "2i", 0.4383, 0.427, 0.4932], ["O", "2i", 0.0398, 0.7777, 0.0535], ["O", "2i", 0.1006, 0.7975, 0.5278], ["O", "2i", 0.2285, 0.9827, 0.9315], ["O", "2i", 0.2751, 0.5525, 0.0851], ["O", "2i", 0.271, 0.0947, 0.493], ["O", "2i", 0.4456, 0.693, 0.9362], ["O", "2i", 0.4513, 0.0227, 0.1802], ["O", "2i", 0.4945, 0.4214, 0.7624], ["N", "2i", 0.0595, 0.4435, 0.36], ["N", "2i", 0.0724, 0.1545, 0.5268], ["N", "2i", 0.1455, 0.2735, 0.2344], ["N", "2i", 0.2852, 0.3818, 0.3912], ["N", "2i", 0.324, 0.6114, 0.177], ["H", "2i", 0.1927, 0.6011, 0.7846], ["H", "2i", 0.2619, 0.6854, 0.3676], ["H", "2i", 0.2926, 0.4188, 0.5512], ["H", "2i", 0.3468, 0.0306, 0.6604], ["H", "2i", 0.3079, 0.7098, 0.9873], ["H", "2i", 0.3925, 0.6388, 0.5017], ["H", "2i", 0.4803, 0.3928, 0.0596], ["H", "2i", 0.499, 0.2146, 0.3241]], "relaxed_in": "r²SCAN+rVV10", "starting_structure": "a measured one from the Crystallography Open Database"}, "ground_state": {"method": "r²SCAN+rVV10", "program": "our DFT code", "energy_above_hull_meV_per_atom": 388, "magnetic_order": "none"}, "notes_on_the_results": {"notes": ["The remaining notes are on the crystal's structure and ground state.", "Its volume ends 6% smaller than in the measured structure from which it began. The calculation leaves out thermal and zero-point expansion."]}, "run_times": {"this_property": ["Our DFT code, r²SCAN+rVV10 single point with Bader charges (64 atoms, 72 k-points): 56 s on 16 vCPUs (AMD EPYC)."]}}